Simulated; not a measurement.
{"formula": "YPt3", "space_group": "P6_3/mmc", "property": "optical response and colour of a metal", "method": {"name": "r²SCAN", "program": "dft", "known_error": "In our tests on 21 metals, its reflectance near 633 nm missed the measured one by 4 percentage points in the median, but by 19 to 28 in copper, TiN and AuAl₂, and in an earlier test by 38 in VN."}, "notes": ["The spectrum is that of independent particles, without local fields or spin–orbit coupling. The free electrons' damping isn't calculated, but taken as 0.1 eV. The transitions between bands are smeared by 0.1 eV, and their lifetimes, which would smooth peaks and dips, are left out.", "A reflectance is a flat surface's at normal incidence, and the colour is that of its mirror reflection in daylight. They and ε are means over polarisations. The film is free-standing and has that mean ε, and the sunlight is AM1.5G. The sphere is far smaller than the wavelength, and a value for a range is a mean over photon energy. The dip is the lowest clear local minimum from 390 to 750 nm, and its place is only rough.", "The lowest plasmon is taken as the first energy at which ε₁ rises through zero with an ε₂ under 2, or under 5 if that zero is sharp. The strongest peak of energy loss can lie far higher. Over 8 eV ε₁ often grazes zero, so the plasmon can be many eV wide, and another zero could have counted. Its energy hasn't been tested against measurement."], "values": {"unscreened_plasma_energy_of_free_electrons_eV": 4.11, "least_unscreened_plasma_energy_over_polarisations_eV": 4.0, "polarisation_of_plasmon_and_onset": "none, as they are those of the mean ε", "lowest_plasmon_eV": 12.98, "interband_onset_eV": null, "reflectance_percent": {"450 nm": 60, "550 nm": 52, "633 nm": 49, "650 nm": 47}, "permittivity_at_633_nm": {"ε1": 12, "ε2": 19}, "dip_in_reflectance": {"wavelength_nm": 670, "reflectance_percent": 46}, "interband_ε2": {"0.5 eV": 58, "0.75 eV": 43, "1 eV": 28, "1.25 eV": 21, "1.5 eV": 19, "2 eV": 21, "3 eV": 22, "5 eV": 8.7}, "colour_CIELAB": {"L*": 78, "a*": 0, "b*": -7, "C*": 7}, "sunlight_absorbed_by_an_opaque_piece_percent": 43, "daylight_through_a_10_nm_film_percent": 18, "width_of_hyperbolic_range_eV": 0.0, "absorption_of_a_small_sphere_in_water_um2_per_um3": {"400 to 700 nm": 9.6, "700 to 1350 nm": 6.0}, "mean_interband_ε2_from_800_to_2500_nm": 31}, "structure": {"cell": {"a": 5.802, "c": 9.487}, "sites": [["Y", "2a", 0, 0, 0], ["Y", "2c", "1/3", "2/3", 0.25], ["Pt", "6g", 0.5, 0, 0], ["Pt", "6h", 0.8241, 0.6482, 0.25]], "relaxed_in": "r²SCAN", "starting_structure": "a calculated one from the Alexandria database"}, "ground_state": {"method": "r²SCAN", "program": "dft", "energy_above_hull_meV_per_atom": 22, "magnetic_order": "none"}, "notes_on_the_results": {"notes": ["The free electrons' plasma energy is 4.11 eV (4.2 across c and 4.0 along c). The mean ε₁ first rises through zero at 1.34 eV, but with an ε₂ of 21 that is too damped to count as a plasmon. The lowest zero that is sharp, or has little loss, is the plasmon at 12.98 eV.", "Up to 8 eV, the mean ε₂ of the transitions between bands has a local peak of 29 at 2.6 eV. It is already over 1 at 0.3 eV, the lowest energy that is looked at, so no onset is given. A clear window, in which it stays under 1 just above the plasmon, is looked for only where the plasmon lies under 5 eV.", "At 633 nm, depending on the polarisation, it reflects 49% across c and 47% along c, a contrast of 2 points.", "Between 0.5 and 5 eV, a small sphere of it in water absorbs with its most prominent peak at 1.76 eV, where its cross-section for each volume is 8.0 μm² per μm³ and ε is 0.45 + 20i for the polarisation that absorbs most. By 5 eV that cross-section has risen further, to 55. The sphere's plasmon needs ε₁ near −3.5 and a small ε₂.", "From 4.66 eV to 5.33 eV, ε₁ is negative for one polarisation and positive for another, and that is the widest of several such stretches. But to count as hyperbolic it has to be larger in size than ε₂ in both, and no such range is 0.05 eV wide. Within that stretch it comes nearest at 5.04 eV, where ε is −1.9 + 8.8i across c and 1.2 + 8.8i along c.", "The remaining notes are on the crystal's structure and ground state.", "The crystal lies 22 meV per atom above another structure of this formula, a measured one (COD 1537937) in space group Pm-3m."]}, "run_times": {"this_property": ["r²SCAN single point with independent-particle optics (16 atoms, 320 k-points, 294 bands, k·p interpolation between the k-points): 7.2 min on 4 vCPUs (Intel Xeon)."]}}